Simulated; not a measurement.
{"formula": "SrCoIn4", "space_group": "Pmma", "property": "magnetic ground state among collinear orders", "method": {"name": "r²SCAN", "program": "dft", "known_error": "On metals of V to Ni other than oxides and halides in our tests, it told rightly whether a magnet has a net moment or is an antiferromagnet in 82 of 96, made strong magnets' net moments 14% too large on average, and gave moments to 13 of 22 that have no magnetic order. Its competing phases and elements may have used any of our builds. Put on one zero, their energies agreed within 0.13 meV per atom in nine of ten, but about one magnetic run in fifty ended in another state."}, "notes": ["The moments are spins alone, and a site's is that within a sphere whose radius is about 0.4 of its atom's shortest bond.", "r²SCAN puts the magnetic metals Cr, Fe and Co too low in energy beside many of their compounds, so one that has been made can seem unstable, most of all where that element is among its competing phases.", "Plain r²SCAN's moments in the antiferromagnetic metals that we tested were about right where the measured ones are large, but 1 to 2 μB too high where those are about 2 μB or less. Plain r²SCAN also gives moments, small or large, to many metals that have no magnetic order."], "caution": "Some of these results are doubtful; see the notes after them.", "values": {"magnetic_order": "antiferromagnetic", "kind_of_order_is_decided_in_this_method": true, "net_moment_μB_per_formula_unit": 0.0, "site_moments_μB": {"Co": [0.89, -0.89]}, "list_of_orders": [{"order": "the ground state's order (spins opposed in all of the Co–Co pairs at 4.27 Å, none at 5.07 Å and none at 6.54 Å)", "energy_meV_per_magnetic_atom": -10.7}, {"order": "spins opposed in all of the Co–Co pairs at 4.27 Å, none at 5.07 Å and all at 6.54 Å (0.6 μB on Co)", "energy_meV_per_magnetic_atom": -1.9}, {"order": "spins opposed in none of the Co–Co pairs at 4.27 Å, all at 5.07 Å and all at 6.54 Å (0.4 μB on Co)", "energy_meV_per_magnetic_atom": -0.5}, {"order": "no moments", "energy_meV_per_magnetic_atom": 0}]}, "structure": {"cell": {"a": 8.551, "b": 4.303, "c": 7.665}, "sites": [["Sr", "2e", 0.25, 0, 0.3968], ["Co", "2e", 0.25, 0, 0.8212], ["In", "2a", 0, 0, 0], ["In", "2f", 0.25, 0.5, 0.0573], ["In", "4j", 0.0709, 0.5, 0.6971]], "relaxed_in": "r²SCAN", "starting_structure": "a calculated one from the Open Quantum Materials Database"}, "ground_state": {"method": "r²SCAN", "program": "dft", "energy_above_hull_meV_per_atom": 81}, "notes_on_the_results": {"notes": ["By their coarse meshes of k-points, the list's energies can be several meV off.", "Learned potentials relaxed some other structures of this formula and put them higher, and DFT didn't calculate them, so one may still be lower.", "Spins are opposed in all of the Co–Co pairs at 4.30 Å and in none at 5.08 Å. The spins form alternating (010) layers, 4.3 Å apart. Only some starts reach its moments, and DFT often gives such a metal moments that the real one lacks, so this one's may not be real.", "This is the lowest state found from 13 collinear starts. The list's distances and energies, per Co, are from rougher runs with fewer k-points, on the structure relaxed from parallel spins. With the two compared states relaxed and with the full k-points, this state lies 13.9 meV per Co below the state without moments."]}}